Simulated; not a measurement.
{"formula": "Ba6Cu11F34", "space_group": "P-1", "property": "orbital make-up of the electronic states", "method": {"name": "r²SCAN+U (U = 3 eV on Cu), with Löwdin's projections of the states", "program": "our DFT code", "known_error": "In our tests on eleven compounds of Cr to Ni, VASP's U, which acts on other orbitals than our DFT code's, gave the d states 1 to 9 points more of the valence edge, in one made the lowest empty state another band's, and moved the d states' centre up by up to 0.4 eV and the anion's p down by up to 0.6 in the five where those were compared, while another choice of orbitals often changes a share by 10 to 60% of itself."}, "notes": ["Our DFT code projects the states on free atoms' orbitals, made orthogonal by Löwdin's method, and our own script averages over energy, so counts and shares are approximate.", "A shell's centre is the mean energy of the middle 80% of its filled states, over all its element's atoms, and its marks are the means around their 10% and 90% points. Its count includes its share of the bonds, so a formally empty shell has one too.", "What a shell has below the lowest energy that is counted, as in the 2s bands of N, O and F, is left out, so its count can be short.", "Energies are from the valence-band top, and states are counted down to −12 eV, or −17 for Ba 5p. A shell may have gaps between its marks, so its centre is a mean and needn't be a level. Weight in a distant band can pull a mark far out, and the centre too.", "The U lowers the filled states of the shell that it acts on and raises the empty ones, so these figures depend on its size.", "The shares of the highest filled and the lowest empty state are means over any states that are degenerate with them. Those within 0.3 eV can differ, since a flatter band nearby can outweigh that state.", "The rest of the states lies in shells that aren't named, such as most elements' outer s, or in no orbital, as between the atoms. Most metals' empty p shells aren't projected on, so their neighbours' counts and shares take in part of that weight.", "The empty d shell of Ba is projected on for the shares, and not for the counts.", "The d shell of Ba is wide enough to take in part of the neighbours' states, so its weight in the filled states can be too high.", "These states are calculated without spin–orbit coupling, which would split Ba 5p.", "The remaining notes are on the crystal's structure and ground state.", "In our tests on five chlorides and bromides, the gap in r²SCAN with a U was up to 1.5 eV too narrow. We have tested no fluoride, whose gap may be several eV too narrow.", "r²SCAN+U can choose the wrong magnetic order, or give one to a crystal that really has none."], "caution": "The crystal's structure or ground state is in some doubt; see the notes after the results.", "structure": {"cell": {"a": 7.455, "b": 9.992, "c": 10.24, "alpha": 83.01, "beta": 73.76, "gamma": 70.32}, "sites": [["Ba", "2i", 0.2058, 0.6368, 0.8495], ["Ba", "2i", 0.3253, 0.3465, 0.5264], ["Ba", "2i", 0.3627, 0.0926, 0.2177], ["Cu", "1a", 0, 0, 0], ["Cu", "2i", 0.1008, 0.7484, 0.5216], ["Cu", "2i", 0.1882, 0.4848, 0.2061], ["Cu", "2i", 0.1869, 0.0096, 0.683], ["Cu", "2i", 0.2639, 0.256, 0.8815], ["Cu", "2i", 0.3004, 0.7451, 0.2222], ["F", "2i", 0.0521, 0.8745, 0.199], ["F", "2i", 0.0543, 0.8713, 0.6711], ["F", "2i", 0.0734, 0.3477, 0.3016], ["F", "2i", 0.0775, 0.397, 0.7937], ["F", "2i", 0.1098, 0.1363, 0.0376], ["F", "2i", 0.1211, 0.6015, 0.403], ["F", "2i", 0.1507, 0.1457, 0.5082], ["F", "2i", 0.1881, 0.3896, 0.0196], ["F", "2i", 0.2427, 0.8967, 0.8807], ["F", "2i", 0.2788, 0.8567, 0.3642], ["F", "2i", 0.3011, 0.6195, 0.0939], ["F", "2i", 0.3272, 0.1364, 0.7311], ["F", "2i", 0.3254, 0.6185, 0.5743], ["F", "2i", 0.4281, 0.358, 0.2366], ["F", "2i", 0.4357, 0.8874, 0.604], ["F", "2i", 0.4593, 0.3826, 0.7458], ["F", "2i", 0.5021, 0.1415, 0.9326]], "relaxed_in": "r²SCAN+U (U = 3 eV on Cu)", "starting_structure": "a measured one from the Crystallography Open Database"}, "values": {"filled_shells": {"Ba 5p": {"electrons_per_atom": 6.0, "centre_eV": -9.84, "lower_mark_eV": -10.0, "upper_mark_eV": -8.8}, "Cu 3d": {"electrons_per_atom": 9.1, "centre_eV": -2.87, "lower_mark_eV": -5.2, "upper_mark_eV": -0.8}, "F 2p": {"electrons_per_atom": 5.8, "centre_eV": -2.91, "lower_mark_eV": -5.0, "upper_mark_eV": -1.2}}, "shares_within_0.3_eV_of_the_valence_band_top_percent": {"Cu 3d": 57, "F 2p": 40, "the rest": 2}, "shares_within_0.3_eV_of_the_conduction_band_bottom_percent": {"Cu 3d": 78, "F 2p": 19, "Ba 5d": 1, "the rest": 3}, "shares_of_the_highest_filled_state_percent": {"Cu 3d": 59, "F 2p": 38, "the rest": 3}, "shares_of_the_lowest_empty_state_percent": {"Cu 3d": 80, "F 2p": 16, "Ba 5d": 1, "the rest": 4}}, "ground_state": {"method": "r²SCAN+U", "program": "our DFT code", "energy_above_hull_meV_per_atom": 0, "magnetic_order": "antiferromagnetic"}, "notes_on_the_results": {"notes": ["The highest energy at which Ba 5p holds most of the states is −9.71 eV, and the next band begins 3.35 eV above that.", "The remaining notes are on the crystal's structure and ground state.", "The electrons with a U may settle in several states, and this is the lowest that a search found in this cell."]}, "run_times": {"this_property": ["Our DFT code, r²SCAN+U single point with density of states, 2 runs (102 atoms, 3×3×3 k-mesh, 180-point k-mesh for the density of states, spin-polarised): 20 to 24 min each on 32 vCPUs (AMD EPYC).", "Of these, the runs added for the analysis of the shells (methods run: r²SCAN+U) used 11 vCPU-hours.", "Of these, the runs added for the analysis of the band edges (methods run: r²SCAN+U) used 13 vCPU-hours.", "A calculation may also rest on runs that weren't added for it."]}}